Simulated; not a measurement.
{"formula": "InAl2CrS6", "space_group": "C2/c", "property": "Bader charges", "method": {"name": "r²SCAN, with Bader's analysis of the density", "program": "our DFT code", "known_error": "In our tests on over 100 crystals, our DFT code's and VASP's mean charges of an element differed by 0.01 e in the median, and by about 0.3 e at most, in perchlorates, where our DFT code's match a calculation with all the electrons."}, "notes": ["Sites are numbered by element in the order of the structure's list, and are given only where an element's atoms differ by 0.05 e or more.", "A Bader charge is not an oxidation state: in a salt it's usually smaller, and in an alloy it also counts how the atoms share the space.", "Our own script averages the atoms' charges, and gives any maximum of the density on a bond between two like atoms of a non-metal or metalloid to those atoms.", "The remaining notes are on the crystal's structure and ground state.", "r²SCAN can choose the wrong magnetic order, or give one to a crystal that really has none."], "caution": "The crystal's structure or ground state is in some doubt; see the notes after the results.", "values": {"mean_charges_e": {"In": 1.5, "Al": 2.35, "Cr": 1.45, "S": -1.28}, "charges_of_unlike_sites_e": {"S1": -1.19, "S2": -1.2, "S3": -1.45}, "mean_basin_volumes_Å3": {"In": 14.9, "Al": 5.3, "Cr": 10.1, "S": 27.7}}, "structure": {"cell": {"a": 11.897, "b": 10.916, "c": 6.349, "beta": 101.59}, "sites": [["In", "4e", 0, 0.2294, 0.25], ["Al", "8f", 0.1922, 0.0933, 0.8007], ["Cr", "4e", 0, 0.5888, 0.25], ["S", "8f", 0.1096, 0.4198, 0.1169], ["S", "8f", 0.1253, 0.2649, 0.6251], ["S", "8f", 0.1334, 0.0753, 0.1112]], "relaxed_in": "r²SCAN", "starting_structure": "a calculated one from the Alexandria database"}, "ground_state": {"method": "r²SCAN", "program": "our DFT code", "energy_above_hull_meV_per_atom": 45, "magnetic_order": "ferromagnetic", "kind_of_order_is_decided_in_this_method": false}, "notes_on_the_results": {"notes": ["The remaining notes are on the crystal's structure and ground state.", "The magnetic order is undecided, since the lowest states are too close to rank with confidence.", "The gap depends on the order: in r²SCAN and on the same k-points, another state, with opposed spins and no net moment, has a gap that is 0.07 eV wider.", "Without a U, the gap in r²SCAN of a compound with moments on an open d shell can be several times too narrow."]}, "run_times": {"this_property": ["Our DFT code, r²SCAN single point with Bader charges (20 atoms, 96 k-points, spin-polarised): 34 s on 16 vCPUs (AMD EPYC)."]}}